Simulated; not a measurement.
{"formula": "VAu5", "space_group": "Cmmm", "property": "relaxed structure and formation energy", "method": {"name": "r²SCAN", "program": "our DFT code", "known_error": "On magnetic metals in our tests, it missed measured formation enthalpies by 0.08 eV per atom and volumes by 2% on average. Its competing phases and elements may have used one too. Put on one zero, their energies agreed within 0.13 meV per atom in nine of ten, but about one magnetic run in fifty ended in another state."}, "notes": ["A learned potential took the relaxation's first steps, and DFT finished it. No distortion of lower symmetry was looked for, except any that an order of spins or orbitals brings, so the crystal may be unstable against one.", "The values with spin–orbit coupling rest on a further run, with no atom moved and the spins started along c. All the others leave it out. In our tests on six compounds, our DFT code and VASP differed by 0.01 eV per atom on average in the coupling's effect on the formation energy.", "The hull is built from a list of measured and predicted phases of these elements, in the same method. Most of those were relaxed by a learned potential and then loosely by DFT, which in a few left the potential's cell as it was.", "In our tests the cohesive energies of 22 transition metals missed by 0.4 eV per atom on average, and a compound carries its elements' errors in proportion.", "The states at the Fermi level are averaged over about 0.1 eV.", "A label such as Au1 counts that element's sites, in the structure's order.", "The formation energy is relative to bcc V and fcc Au.", "Our list of phases has no other structure of this formula, so none was compared.", "r²SCAN can give a metal moments that are too large, or that the real one lacks, and can choose the wrong order."], "values": {"formation_energy_eV_per_atom": -0.05, "energy_above_hull_meV_per_atom": 39, "cohesive_energy_eV_per_atom": 3.68, "band_gap_eV": 0.0, "states_at_fermi_level_per_eV_per_atom": 0.36, "unenhanced_sommerfeld_coefficient_mJ_per_K2_per_mol_of_atoms": 0.84, "density_g_per_cm3": 16.64, "volume_Å3_per_atom": 17.22, "magnetic_order": "antiferromagnetic", "kind_of_order_is_decided_in_this_method": true, "net_moment_μB_per_formula_unit": 0.0, "formation_energy_with_spin_orbit_eV_per_atom": -0.061, "band_gap_with_spin_orbit_eV": 0.0, "states_at_fermi_level_with_spin_orbit_per_eV_per_atom": 0.38, "dimensions_of_bonding": 3, "is_polar": false, "nearest_neighbours_Å": {"Au–Au": 2.84, "V–Au": 2.84}, "neighbours": {"V": "12 Au (4 at 2.84, 4 at 2.89 and 4 at 2.90 Å) [cuboctahedron]", "Au1": "8 Au (4 at 2.84 and 4 at 2.89 Å) and 4 V at 2.90 Å [cuboctahedron]", "Au2": "10 Au at 2.84 to 2.99 Å and 2 V at 2.89 Å [cuboctahedron]", "Au3": "2 V at 2.84 Å and 10 Au at 2.89 to 2.99 Å [cuboctahedron]"}, "lowest_mixture_of_other_formulas": [{"formula": "VAu3", "space_group": "P4/mmm", "share_of_atoms": 0.667, "formation_energy_eV_per_atom": -0.134, "structure_is_from": "Alexandria"}, {"formula": "Au", "share_of_atoms": 0.333}], "energy_above_that_mixture_meV_per_atom": 39}, "structure": {"cell": {"a": 4.17, "b": 12.298, "c": 4.03}, "sites": [["V", "2a", 0, 0, 0], ["Au", "2c", 0.5, 0, 0.5], ["Au", "4i", 0, 0.337, 0], ["Au", "4j", 0, 0.1628, 0.5]], "relaxed_in": "r²SCAN", "before_relaxation": {"source": "a calculated one from the Alexandria database", "space_group": "Cmmm", "cell": {"a": 4.203, "b": 12.349, "c": 4.075}, "sites": [["V", "2a", 0, 0, 0], ["Au", "2c", 0.5, 0, 0.5], ["Au", "4i", 0, 0.3366, 0], ["Au", "4j", 0, 0.1618, 0.5]]}}, "notes_on_the_results": {"notes": ["The relaxed crystal is itself among the listed phases, one from Alexandria."]}, "run_times": {"relaxation_and_ground_state": ["The learned potential PET-OMat, first guess at the structure, which DFT may not use (6 atoms): 7 s on 4 vCPUs (AMD EPYC).", "Our DFT code, r²SCAN single point, 9 runs: from 6 s (6 atoms, 400 k-points, light settings) to 48 s (6 atoms, 864 k-points, spin-polarised) on 4 vCPUs, summing to 3.3 min.", "Our DFT code, r²SCAN single point, 5 runs (12 atoms, spin-polarised): from 7 s (288 k-points, light settings) to 47 s (420 k-points) on 16 vCPUs (AMD EPYC), summing to 92 s.", "Our DFT code, r²SCAN relaxation, 2 runs (spin-polarised, 5 steps): 4 s (6 atoms, 378 k-points) and 4 s (12 atoms, 192 k-points) on one H100 GPU.", "Our DFT code, r²SCAN single point with band energies (12 atoms, 420 k-points, bands at 320 k-points, spin-polarised): 40 s on 16 vCPUs (AMD EPYC).", "Our DFT code, r²SCAN single point with density of states (12 atoms, 100 k-points, 800-point k-mesh for the density of states, spin-polarised): 25 s on 16 vCPUs (AMD EPYC).", "Our DFT code, r²SCAN+SOC single point with density of states (12 atoms, 100 k-points, 800-point k-mesh for the density of states): 5.3 min on 16 vCPUs (AMD EPYC).", "Together these used 2.3 vCPU-hours and 8 s of an H100."]}}